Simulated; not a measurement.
{"formula": "MgRh2Al10", "space_group": "Cmcm", "property": "Bader charges", "method": {"name": "r²SCAN, with Bader's analysis of the density", "program": "our DFT code", "known_error": "In our tests on over 100 crystals, our DFT code's and VASP's mean charges of an element differed by 0.01 e in the median, and by about 0.3 e at most, in perchlorates, where our DFT code's match a calculation with all the electrons."}, "notes": ["Sites are numbered by element in the order of the structure's list, and are given only where an element's atoms differ by 0.05 e or more.", "A Bader charge is not an oxidation state: in a salt it's usually smaller, and in an alloy it also counts how the atoms share the space.", "Our own script averages the atoms' charges, and gives any maximum of the density on a bond between two like atoms of a non-metal or metalloid to those atoms.", "Electrons between the atoms, as in an electride, count as an atom's unless the density has a maximum there."], "structure": {"cell": {"a": 9.05, "b": 10.128, "c": 9}, "sites": [["Mg", "4c", 0, 0.1278, 0.25], ["Rh", "8d", 0.25, 0.25, 0], ["Al", "8e", 0.2264, 0, 0], ["Al", "8f", 0, 0.1498, 0.5991], ["Al", "8f", 0, 0.3768, 0.0514], ["Al", "8g", 0.1476, 0.6259, 0.25], ["Al", "8g", 0.2197, 0.3634, 0.25]], "relaxed_in": "r²SCAN", "starting_structure": "a calculated one from the Alexandria database"}, "values": {"mean_charges_e": {"Mg": 1.62, "Rh": -4.92, "Al": 0.82}, "charges_of_unlike_sites_e": {"Al1": 1.16, "Al2": 0.67, "Al3": 0.8, "Al4": 0.66, "Al5": 0.83}, "mean_basin_volumes_Å3": {"Mg": 6.7, "Rh": 36.6, "Al": 12.6}}, "ground_state": {"method": "r²SCAN", "program": "our DFT code", "energy_above_hull_meV_per_atom": 17, "magnetic_order": "none"}, "run_times": {"this_property": ["Our DFT code, r²SCAN single point with Bader charges (26 atoms, 240 k-points): 61 s on 16 vCPUs (AMD EPYC)."]}}